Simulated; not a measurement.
{"formula": "CsNpSeS", "space_group": "P-3m1", "property": "orbital make-up of the electronic states", "method": {"name": "r²SCAN+rVV10, with Löwdin's projections of the states", "program": "our DFT code", "known_error": "In our tests on 61 crystals, our DFT code and VASP agreed within 0.05 eV on a centre and 1 point on a share nine times in ten, but another choice of orbitals often changes a share by 10 to 60% of itself, and typically moves a centre by 0.1 eV, or by 0.3 for an early metal's d and 0.7 for a metal's p."}, "notes": ["Our DFT code projects the states on free atoms' orbitals, made orthogonal by Löwdin's method, and our own script averages over energy, so counts and shares are approximate.", "A shell's centre is the mean energy of the middle 80% of its filled states, over all its element's atoms, and its marks are the means around their 10% and 90% points. Its count includes its share of the bonds, so a formally empty shell has one too.", "Energies are from the valence-band top, and states are counted down to −12 eV, or −17 for Cs 5p, Np 6d, Se 4p and S 3p. A shell may have gaps between its marks, so its centre is a mean and needn't be a level. Weight in a distant band can pull a mark far out, and the centre too.", "In reality the 5f states of Np are much changed by spin–orbit coupling and by correlation, which are left out, so their figures are only a rough guide.", "The shares of the highest filled and the lowest empty state are means over any states that are degenerate with them. Those within 0.3 eV can differ, since a flatter band nearby can outweigh that state.", "The rest of the states lies in shells that aren't named, such as most elements' outer s, or in no orbital, as between the atoms. Most metals' empty p shells aren't projected on, so their neighbours' counts and shares take in part of that weight.", "The empty d shell of Cs isn't projected on, so the other atoms' shares take in part of that weight.", "The d shell of Np is wide enough to take in part of the neighbours' states, so its weight in the filled states can be too high.", "These states are calculated without spin–orbit coupling, which would split Cs 5p and Se 4p, and could mix or swap the make-up of the band edges.", "The remaining notes are on the crystal's structure and ground state.", "A partly filled 5f shell has several states in r²SCAN, and a calculation can end in one that is up to 0.1 eV per atom above the lowest, with another gap and another ranking of the magnetic orders.", "The ground state's moments on neptunium are the spins alone, without the orbital moments that spin–orbit coupling brings. The real moments on neptunium, and their order, may be quite different, or they may vanish.", "r²SCAN puts the filled 5f levels of neptunium too high and the empty ones too low, so the real gap may be much wider than r²SCAN's.", "With spin–orbit coupling a gap in r²SCAN+rVV10 is usually too narrow, so it needn't be nearer the real one than the gap without.", "r²SCAN+rVV10 can choose the wrong magnetic order, or give one to a crystal that really has none."], "caution": "The crystal's structure or ground state is in some doubt; see the notes after the results.", "structure": {"cell": {"a": 4.266, "c": 16.281}, "sites": [["Cs", "2d", "1/3", "2/3", 0.2424], ["Np", "1a", 0, 0, 0], ["Np", "1b", 0, 0, 0.5], ["Se", "2d", "1/3", "2/3", 0.5989], ["S", "2d", "1/3", "2/3", 0.9109]], "relaxed_in": "r²SCAN+rVV10", "starting_structure": "a calculated one from the Open Quantum Materials Database"}, "values": {"filled_shells": {"Cs 5p": {"electrons_per_atom": 6.0, "centre_eV": -9.94, "lower_mark_eV": -10.4, "upper_mark_eV": -9.7}, "Np 6d": {"electrons_per_atom": 1.9, "centre_eV": null, "lower_mark_eV": null, "upper_mark_eV": -2.4}, "Np 5f": {"electrons_per_atom": 4.2, "centre_eV": -1.03, "lower_mark_eV": -2.3, "upper_mark_eV": -0.6}, "Se 4p": {"electrons_per_atom": 4.7, "centre_eV": -3.16, "lower_mark_eV": -4.2, "upper_mark_eV": -2.4}, "S 3p": {"electrons_per_atom": 4.8, "centre_eV": -3.42, "lower_mark_eV": -4.4, "upper_mark_eV": -2.7}}, "shares_within_0.3_eV_of_the_valence_band_top_percent": {"Np 5f": 67, "Se 4p": 18, "S 3p": 9, "Np 6d": 4, "the rest": 2}, "shares_within_0.3_eV_of_the_conduction_band_bottom_percent": {"Np 6d": 62, "Se 4p": 6, "Np 5f": 5, "S 3p": 3, "the rest": 25}, "shares_of_the_highest_filled_state_percent": {"Np 5f": 62, "Se 4p": 36, "the rest": 2}, "shares_of_the_lowest_empty_state_percent": {"Np 6d": 67, "Se 4p": 4, "S 3p": 2, "the rest": 27}, "other_spins_edge_below_the_valence_band_top_eV": 2.07, "other_spins_edge_above_the_conduction_band_bottom_eV": 0.44, "top_and_bottom_have_opposite_spins": false}, "ground_state": {"method": "r²SCAN+rVV10", "program": "our DFT code", "energy_above_hull_meV_per_atom": 2, "magnetic_order": "ferromagnetic", "kind_of_order_is_decided_in_this_method": false}, "notes_on_the_results": {"notes": ["Part of Np 6d lies far down, among the s bands, which pull its lower mark down to −13.2 eV, and can pull its centre too, which comes out at −4.77 eV, so neither is given as a value.", "The highest energy at which Cs 5p holds most of the states is −9.59 eV, and the next band begins 4.55 eV above that.", "The remaining notes are on the crystal's structure and ground state.", "The magnetic order is undecided, since the states that were compared may fill their orbitals differently.", "The gap depends on the magnetic order: on the k-points of the final runs in r²SCAN+rVV10, an order with opposed spins at +4.1 meV per Np has a gap about 0.7 eV wider than the given order's."]}, "run_times": {"this_property": ["Our DFT code, r²SCAN+rVV10 single point with density of states (8 atoms, 192 k-points, 900-point k-mesh for the density of states, spin-polarised): 61 s on 16 vCPUs (Intel Xeon)."]}}